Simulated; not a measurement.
{"formula": "La3Se4", "space_group": "I-43d", "property": "surface energy and work function", "of": {"face": "(1 0 0)", "termination": "half a plane of La, with 2 Se at 0.68 Å beneath it as cut"}, "method": {"name": "r²SCAN+rVV10 on a slab", "program": "dft", "known_error": "In our r²SCAN tests, work functions were 0.2 eV too low on average and up to 0.7 (37 faces of 16 crystals), and five elements' mean surface energies within 21% of measurement; compounds' are untested."}, "notes": ["The surface stress is rough: in our test on one face of a metal, it went from 0.8 to 1.9 N/m with the mesh and the thickness.", "The cut leaves half of one plane on each side, and a face that ends in a whole plane can have very different values.", "The cut breaks 19.5 La–Se (3.06 to 3.22 Å) bonds per nm², for the two new faces together.", "The slab is bare and stoichiometric. A learned potential (PET-OMat) chose its cut and starting positions, from which r²SCAN+rVV10 relaxed it. A reconstruction may have been missed, and no other thickness was tried."], "values": {"surface_energy_J_per_m2": 0.91, "work_function_eV": 2.53, "tensile_surface_stress_averaged_over_directions_N_per_m": 0.7, "outer_atoms_move_out_from_slab_middle_A": {"La": -0.29}}, "structure": {"cell": {"a": 9.057}, "sites": [["La", "12a", 0.375, 0, 0.25], ["Se", "16c", 0.0752, 0.0752, 0.0752]], "relaxed_in": "r²SCAN+rVV10", "starting_structure": "a measured one from the Crystallography Open Database", "slab": {"atoms": 42, "thickness_A": 13.6, "surface_cell": {"a": 9.06, "b": 9.06, "gamma": 90.0}}}, "ground_state": {"method": "r²SCAN+rVV10", "program": "dft", "energy_above_hull_meV_per_atom": 6, "magnetic_order": "none"}, "notes_on_the_results": {"notes": ["Another cut of this face gives 0.9 J/m², as the mean of its two sides.", "Another cut of this face gives 0.82 J/m², as the mean of its two sides."]}, "run_times": {"this_property": ["The learned potential PET-OMat, first guess at the structure, which DFT may not use (14 atoms): 7 s on 4 vCPUs (Intel Xeon).", "The learned potential PET-OMat, screening and relaxations of candidate slabs, 3 runs (at most 112 atoms): from 54 s (1 face) to 3.4 min (9 faces) on 16 vCPUs (AMD EPYC), summing to 5.8 min.", "r²SCAN+rVV10 relaxation in a fixed cell, 8 runs (cell with vacuum): from 67 s (28 atoms, 25 k-points, 5 steps) to 3.4 min (56 atoms, 15 k-points, 6 steps) on 16 vCPUs (AMD EPYC), summing to 16 min.", "r²SCAN+rVV10 single point, 12 runs: from 57 s (14 atoms, 540 k-points) to 4.1 min (56 atoms, 28 k-points, cell with vacuum) on 16 vCPUs, summing to 24 min.", "Together these used 12 vCPU-hours.", "These runs were for 8 cuts of its faces together."]}}